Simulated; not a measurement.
{"material": "Ag(001) on Pt-ended PtCoO₂(0001) (delafossite structure)", "family": "metal films on metallic oxides", "design": {"metal": "Ag(001)", "substrate": "PtCoO2(0001):Pt"}, "interface": "Ag(001) on Pt-ended PtCoO₂(0001) (delafossite structure)", "metal_structure": "fcc", "model": "A clean film on a clean face, at 0 K. It is strained to a common cell with at least six of its atoms to a layer, and never to a smaller one or a multiple of that, even where the two lattices match, so it usually meets the face at many different sites. The work of adhesion is the work to part them, or twice the metal's surface energy if that is less. The contact angle follows from it by the Young–Dupré equation.", "method": "r²SCAN+rVV10 with PAW at 450 eV, in the DFT code. The learned potential PET-MAD searched for the face's reconstruction and the film's placing, and DFT relaxed the lowest that it found, with the ceramic's lower half held and the film's outer layers rigid. There is no dipole correction. Each material's crystal and surface energy, and an insulator's band edges, were calculated once beforehand, and aren't among this design's timed runs.", "check_against_measurements": {"summary": "No measurement of wetting was found for these crystals, so the values are unchecked. On insulating oxides and halides, the same method's changes were 0.73 J/m² off, against 0.84 for predicting none.", "properties": {}}, "warnings": ["This face's ending names its highest atoms, or an ionic crystal's highest cation, which needn't make up its whole outer plane."], "caution": "Some of these results are doubtful; see the notes after them.", "work_of_adhesion_J_per_m2": 2.59, "work_to_part_J_per_m2": 3.66, "work_to_part_before_sides_relax_J_per_m2": 3.77, "work_to_part_by_PET_MAD_J_per_m2": 3.03, "given_back_as_sides_relax_J_per_m2": {"film": 0.04, "ceramic": 0.06}, "contact_angle_degrees": 0, "metal_surface_energy_J_per_m2": 1.29, "ceramic_surface_energy_mean_of_both_faces_J_per_m2": 2.87, "first_layer_above_highest_ceramic_atom_angstrom": 2.29, "first_layer_to_nearest_ceramic_atom": {"Ag–Pt": {"least_angstrom": 2.58, "mean_angstrom": 2.66, "film_atoms": 10, "film_atoms_near_the_least": 10, "near_means_within_angstrom": 0.35}, "Ag–O": {"least_angstrom": 4.6, "mean_angstrom": 4.64, "film_atoms": 10, "film_atoms_near_the_least": 10, "near_means_within_angstrom": 0.35}, "Ag–Co": {"least_angstrom": 5.39, "mean_angstrom": 5.54, "film_atoms": 10, "film_atoms_near_the_least": 9, "near_means_within_angstrom": 0.35}}, "in_the_top_angstrom_of_a_cell_of_the_bare_face": "1 Pt", "area_angstrom2": 82.1, "film_principal_strains": [0.0483, -0.0565], "angle_as_laid_between_film_shortest_in_plane_bond_and_face_shortest_repeat_degrees": 15.3, "k_mesh": [3, 3, 1], "crystals": ["PtCoO₂ is indexed in R-3m, with a = 2.811 Å, c = 17.763 Å, as DFT relaxed it. It started from the Materials Project's entry mp-19210, which PET-MAD relaxed first."], "structure_relaxed_by_PET_MAD": {"cell_angstrom": [[-4.217, 7.304, 0.0], [-7.028, -7.304, 0.0], [0.0, 0.0, 29.611]], "elements": ["Pt", "Pt", "Pt", "Pt", "Pt", "Pt", "Pt", "Pt", "Pt", "Pt", "Pt", "Pt", "O", "O", "O", "O", "O", "O", "O", "O", "O", "O", "O", "O", "Co", "Co", "Co", "Co", "Co", "Co", "Co", "Co", "Co", "Co", "Co", "Co", "O", "O", "O", "O", "O", "O", "O", "O", "O", "O", "O", "O", "Pt", "Pt", "Pt", "Pt", "Pt", "Pt", "Pt", "Pt", "Pt", "Pt", "Pt", "Pt", "O", "O", "O", "O", "O", "O", "O", "O", "O", "O", "O", "O", "Co", "Co", "Co", "Co", "Co", "Co", "Co", "Co", "Co", "Co", "Co", "Co", "O", "O", "O", "O", "O", "O", "O", "O", "O", "O", "O", "O", "Ag", "Ag", "Ag", "Ag", "Ag", "Ag", "Ag", "Ag", "Ag", "Ag", "Ag", "Ag", "Ag", "Ag", "Ag", "Ag", "Ag", "Ag", "Ag", "Ag", "Ag", "Ag", "Ag", "Ag", "Ag", "Ag", "Ag", "Ag", "Ag", "Ag", "Ag", "Ag", "Ag", "Ag", "Ag", "Ag", "Ag", "Ag", "Ag", "Ag"], "positions_angstrom": [[-7.001, -0.819, 15.427], [-5.671, 1.629, 15.428], [-4.215, 4.024, 15.416], [-5.63, -3.209, 15.415], [-4.19, -0.82, 15.436], [-2.858, 1.63, 15.429], [-8.431, -3.247, 15.399], [-8.46, 1.614, 15.506], [-7.035, 4.058, 15.444], [-1.392, -0.805, 15.531], [-7.045, -5.654, 15.504], [-9.832, -0.836, 15.505], [-7.024, -0.813, 13.295], [-5.633, 1.617, 13.293], [-4.217, 4.052, 13.296], [-5.619, -3.234, 13.294], [-4.208, -0.8, 13.297], [-2.815, 1.632, 13.297], [-8.43, -3.242, 13.283], [-8.446, 1.622, 13.315], [-7.029, 4.06, 13.306], [-1.398, -0.806, 13.321], [-7.035, -5.669, 13.32], [-9.836, -0.821, 13.32], [-8.44, 0.001, 12.361], [-7.038, 2.435, 12.355], [-5.623, 4.875, 12.359], [-7.027, -2.431, 12.34], [-5.623, 0.002, 12.346], [-4.222, 2.434, 12.344], [-9.841, -2.432, 12.349], [-5.626, -4.868, 12.36], [-4.213, -2.429, 12.35], [-2.804, 0.004, 12.356], [-8.433, -4.867, 12.349], [-11.244, 0.003, 12.372], [-8.436, -1.619, 11.381], [-7.034, 0.813, 11.383], [-5.629, 3.25, 11.383], [-7.026, -4.057, 11.38], [-5.617, -1.62, 11.378], [-4.214, 0.812, 11.38], [-2.813, 3.248, 11.378], [-9.842, 0.813, 11.391], [-4.22, -4.055, 11.385], [-2.805, -1.618, 11.385], [-1.398, 0.812, 11.386], [-4.218, 5.688, 11.388], [-8.434, -1.623, 9.377], [-7.028, 0.812, 9.377], [-5.623, 3.246, 9.377], [-7.028, -4.058, 9.377], [-5.623, -1.623, 9.377], [-4.217, 0.812, 9.377], [-2.811, 3.246, 9.377], [-9.84, 0.812, 9.377], [-4.217, -4.058, 9.377], [-2.811, -1.623, 9.377], [-1.406, 0.812, 9.377], [-4.217, 5.681, 9.377], [-8.431, -1.626, 7.394], [-7.025, 0.808, 7.394], [-5.619, 3.243, 7.394], [-7.025, -4.061, 7.394], [-5.619, -1.626, 7.394], [-4.214, 0.808, 7.394], [-2.808, 3.243, 7.394], [-9.836, 0.808, 7.394], [-4.214, -4.061, 7.394], [-2.808, -1.626, 7.394], [-1.402, 0.808, 7.394], [-4.214, 5.678, 7.394], [-7.024, -0.816, 6.388], [-5.619, 1.619, 6.388], [-4.213, 4.054, 6.388], [-5.619, -3.25, 6.388], [-4.213, -0.816, 6.388], [-2.807, 1.619, 6.388], [-8.43, -3.25, 6.388], [-8.43, 1.619, 6.388], [-7.024, 4.054, 6.388], [-1.402, -0.816, 6.388], [-7.024, -5.685, 6.388], [-9.836, -0.816, 6.388], [-8.43, -0.004, 5.5], [-7.024, 2.431, 5.5], [-5.619, 4.865, 5.5], [-7.024, -2.439, 5.5], [-5.619, -0.004, 5.5], [-4.213, 2.431, 5.5], [-9.836, -2.439, 5.5], [-5.619, -4.874, 5.5], [-4.213, -2.439, 5.5], [-2.807, -0.004, 5.5], [-8.43, -4.874, 5.5], [-11.241, -0.004, 5.5], [-8.542, -3.259, 17.993], [-5.425, -1.204, 17.788], [-8.014, -0.286, 17.838], [-10.617, 0.372, 17.864], [-1.959, 1.081, 17.866], [-4.541, 1.999, 17.803], [-7.282, 2.583, 17.792], [-5.862, -4.151, 17.86], [-4.177, 4.924, 17.884], [-2.7, -1.769, 17.791], [-7.452, -5.104, 20.004], [-4.232, -2.912, 19.918], [-6.892, -2.15, 19.988], [-9.57, -1.41, 20.0], [-1.017, -0.707, 19.987], [-3.687, 0.007, 19.904], [-6.312, 0.774, 19.897], [-8.98, 1.491, 19.972], [-3.106, 2.935, 20.011], [-5.77, 3.691, 19.936], [-8.513, -3.261, 22.073], [-5.28, -1.07, 22.073], [-7.951, -0.339, 22.073], [-10.622, 0.391, 22.073], [-2.047, 1.122, 22.073], [-4.718, 1.852, 22.073], [-7.389, 2.582, 22.073], [-5.842, -3.991, 22.073], [-4.156, 4.774, 22.073], [-2.609, -1.8, 22.073], [-7.459, -5.087, 24.111], [-4.226, -2.896, 24.111], [-6.897, -2.165, 24.111], [-9.567, -1.435, 24.111], [-0.993, -0.705, 24.111], [-3.664, 0.026, 24.111], [-6.334, 0.756, 24.111], [-9.005, 1.487, 24.111], [-3.101, 2.948, 24.111], [-5.772, 3.678, 24.111]]}, "structure_relaxed_by_DFT": {"cell_angstrom": [[-4.217, 7.304, 0.0], [-7.028, -7.304, 0.0], [0.0, 0.0, 29.611]], "elements": ["Pt", "Pt", "Pt", "Pt", "Pt", "Pt", "Pt", "Pt", "Pt", "Pt", "Pt", "Pt", "O", "O", "O", "O", "O", "O", "O", "O", "O", "O", "O", "O", "Co", "Co", "Co", "Co", "Co", "Co", "Co", "Co", "Co", "Co", "Co", "Co", "O", "O", "O", "O", "O", "O", "O", "O", "O", "O", "O", "O", "Pt", "Pt", "Pt", "Pt", "Pt", "Pt", "Pt", "Pt", "Pt", "Pt", "Pt", "Pt", "O", "O", "O", "O", "O", "O", "O", "O", "O", "O", "O", "O", "Co", "Co", "Co", "Co", "Co", "Co", "Co", "Co", "Co", "Co", "Co", "Co", "O", "O", "O", "O", "O", "O", "O", "O", "O", "O", "O", "O", "Ag", "Ag", "Ag", "Ag", "Ag", "Ag", "Ag", "Ag", "Ag", "Ag", "Ag", "Ag", "Ag", "Ag", "Ag", "Ag", "Ag", "Ag", "Ag", "Ag", "Ag", "Ag", "Ag", "Ag", "Ag", "Ag", "Ag", "Ag", "Ag", "Ag", "Ag", "Ag", "Ag", "Ag", "Ag", "Ag", "Ag", "Ag", "Ag", "Ag"], "positions_angstrom": [[-6.99, -0.822, 15.409], [-5.703, 1.623, 15.416], [-4.225, 4.002, 15.398], [-5.623, -3.193, 15.4], [-4.169, -0.812, 15.426], [-2.88, 1.636, 15.41], [-8.432, -3.246, 15.376], [-8.487, 1.603, 15.489], [-7.039, 4.052, 15.436], [-1.382, -0.804, 15.504], [-7.058, -5.649, 15.491], [-9.836, -0.85, 15.494], [-7.028, -0.814, 13.296], [-5.636, 1.614, 13.298], [-4.222, 4.052, 13.297], [-5.623, -3.235, 13.296], [-4.21, -0.8, 13.301], [-2.816, 1.628, 13.297], [-8.434, -3.243, 13.283], [-8.449, 1.619, 13.328], [-7.032, 4.061, 13.31], [-1.401, -0.806, 13.334], [-7.037, -5.672, 13.328], [-9.841, -0.819, 13.329], [-8.442, 0.001, 12.36], [-7.039, 2.433, 12.356], [-5.626, 4.874, 12.359], [-7.03, -2.432, 12.339], [-5.625, 0.001, 12.344], [-4.223, 2.434, 12.343], [-9.845, -2.431, 12.349], [-5.628, -4.871, 12.361], [-4.215, -2.431, 12.35], [-2.806, 0.002, 12.354], [-8.434, -4.87, 12.348], [-11.246, 0.002, 12.371], [-8.44, -1.618, 11.376], [-7.038, 0.812, 11.379], [-5.633, 3.249, 11.379], [-7.028, -4.06, 11.377], [-5.62, -1.621, 11.374], [-4.215, 0.81, 11.375], [-2.816, 3.247, 11.374], [-9.846, 0.812, 11.387], [-4.224, -4.058, 11.381], [-2.808, -1.62, 11.381], [-1.4, 0.81, 11.382], [-4.222, 5.689, 11.384], [-8.434, -1.623, 9.377], [-7.028, 0.812, 9.377], [-5.623, 3.246, 9.377], [-7.028, -4.058, 9.377], [-5.623, -1.623, 9.377], [-4.217, 0.812, 9.377], [-2.811, 3.246, 9.377], [-9.84, 0.812, 9.377], [-4.217, -4.058, 9.377], [-2.811, -1.623, 9.377], [-1.406, 0.812, 9.377], [-4.217, 5.681, 9.377], [-8.431, -1.626, 7.394], [-7.025, 0.808, 7.394], [-5.619, 3.243, 7.394], [-7.025, -4.061, 7.394], [-5.619, -1.626, 7.394], [-4.214, 0.808, 7.394], [-2.808, 3.243, 7.394], [-9.836, 0.808, 7.394], [-4.214, -4.061, 7.394], [-2.808, -1.626, 7.394], [-1.402, 0.808, 7.394], [-4.214, 5.678, 7.394], [-7.024, -0.816, 6.388], [-5.619, 1.619, 6.388], [-4.213, 4.054, 6.388], [-5.619, -3.25, 6.388], [-4.213, -0.816, 6.388], [-2.807, 1.619, 6.388], [-8.43, -3.25, 6.388], [-8.43, 1.619, 6.388], [-7.024, 4.054, 6.388], [-1.402, -0.816, 6.388], [-7.024, -5.685, 6.388], [-9.836, -0.816, 6.388], [-8.43, -0.004, 5.5], [-7.024, 2.431, 5.5], [-5.619, 4.865, 5.5], [-7.024, -2.439, 5.5], [-5.619, -0.004, 5.5], [-4.213, 2.431, 5.5], [-9.836, -2.439, 5.5], [-5.619, -4.874, 5.5], [-4.213, -2.439, 5.5], [-2.807, -0.004, 5.5], [-8.43, -4.874, 5.5], [-11.241, -0.004, 5.5], [-8.544, -3.281, 17.951], [-5.434, -1.239, 17.732], [-8.032, -0.327, 17.786], [-10.603, 0.392, 17.817], [-1.933, 1.077, 17.8], [-4.513, 2.038, 17.739], [-7.287, 2.556, 17.739], [-5.874, -4.178, 17.804], [-4.148, 4.978, 17.812], [-2.687, -1.762, 17.738], [-7.445, -5.115, 19.91], [-4.232, -2.916, 19.808], [-6.896, -2.154, 19.89], [-9.574, -1.405, 19.907], [-1.023, -0.706, 19.88], [-3.69, 0.008, 19.783], [-6.301, 0.772, 19.776], [-8.965, 1.491, 19.868], [-3.102, 2.932, 19.917], [-5.765, 3.698, 19.816], [-8.512, -3.259, 21.923], [-5.28, -1.068, 21.923], [-7.95, -0.338, 21.923], [-10.621, 0.393, 21.923], [-2.046, 1.123, 21.923], [-4.717, 1.854, 21.923], [-7.388, 2.584, 21.923], [-5.842, -3.99, 21.923], [-4.155, 4.775, 21.923], [-2.609, -1.799, 21.923], [-7.458, -5.086, 23.961], [-4.225, -2.894, 23.961], [-6.896, -2.164, 23.961], [-9.567, -1.433, 23.961], [-0.992, -0.703, 23.961], [-3.663, 0.027, 23.961], [-6.334, 0.758, 23.961], [-9.004, 1.488, 23.961], [-3.101, 2.949, 23.961], [-5.771, 3.68, 23.961]]}, "work_of_adhesion_is_capped": "The calculated work to part is larger than the metal's own work of cohesion, so the work of adhesion is the latter. The work to part is the interface's, and a margin of under about 0.1 J/m² doesn't settle which would break first.", "notes_on_the_results": {"known_limit": "There is no Hubbard U, and no spin unless the metal is a magnet, so the oxide's metal ions at the cut face may be poorly described. "}, "run_times": ["search of a film's placings with PET-MAD (136 atoms): 50 s on 16 vCPUs (AMD EPYC).", "r²SCAN+rVV10 relaxation of a slab, 5 runs (40 to 136 atoms): 24 to 537 s each on 16 vCPUs (AMD EPYC)."]}